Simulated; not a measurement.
{"formula": "Sc2HfZn5", "space_group": "I4/mmm", "property": "a calculation that gave no result", "of": {"calculation": "magnetocrystalline anisotropy", "settings": {"functional": "r2SCAN", "self-consistent": false}}, "method": {"name": "magnetocrystalline anisotropy, for the crystal as relaxed in r²SCAN", "program": "dft"}, "caution": "The crystal's structure or ground state is in some doubt; see the notes after the results.", "structure": {"cell": {"a": 4.512, "c": 13.309}, "sites": [["Sc", "4e", 0, 0, 0.2586], ["Hf", "2a", 0, 0, 0], ["Zn", "2b", 0, 0, 0.5], ["Zn", "8g", 0, 0.5, 0.1172]], "relaxed_in": "r²SCAN", "starting_structure": "a calculated one from the Alexandria database"}, "ground_state": {"method": "r²SCAN", "program": "dft", "energy_above_hull_meV_per_atom": 78, "magnetic_order": "ferromagnetic", "kind_of_order_is_decided_in_this_method": false}, "notes_on_the_results": {"notes": ["The anisotropy is not settled, since the spins' response to spin–orbit coupling could not be solved.", "The remaining notes are on the crystal's structure and ground state.", "The magnetic order is undecided, since a rougher run with opposed spins, which are slight within the atomic spheres, ended near or below parallel spins and wasn't followed up. DFT often gives a metal weak moments that the real one lacks, so this one's may not be real."]}, "run_times": {"this_calculation": ["r²SCAN single point with force-theorem magnetic anisotropy, stopped by an error (8 atoms, 256 k-points, spin-polarised): 20 s on 16 vCPUs (AMD EPYC)."]}}